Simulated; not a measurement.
{"film": "amorphous In–Zn oxide (In:Zn = 1:2)", "defect": "one added H", "method": "Plane-wave PAW DFT in VASP 6.6.1, with the potentials In_d, Ga_d_GW, Zn, O and H, at 450 eV, in a periodic amorphous cell of about 72 metal atoms, made self-consistent at the one k-point (¼, ¼, ¼). Each run begins with a rough one in PBEsol, which in a charged cell gives a BRMIX warning, as it starts from neutral atoms. Every run is a single point at a structure that r²SCAN relaxed in our DFT code, in a cell that a learned potential had quenched. A defect's structure is a minimum from a search about one site. It needn't be the lowest there, nor its charge the stable one. The cell has one defect for about 100 O, and a uniform background cancels any charge. Its O are matched to the perfect film's by the least movement, which also names any vacant site, and a distance from the defect is from the nearest of that site and its H. The O K edge is the absorption of X-rays by one O's 1s electron, in the dipole approximation, as the mean of three polarisations. The cell is made self-consistent, without spin, with a whole 1s electron or half of one taken from that O and from the cell, in the meta-GGA r²SCAN or LAK. With that density held, the empty levels are found at four special k-points. A line's energy is its level, plus the cost in total energy of the whole hole in the same functional, plus one constant for each method, which puts crystalline ZnO's highest peak at 537.6 eV, the median of seven published spectra, which span 1.1 eV. Lines are Gaussians, 1 eV wide at half height, and there are no vibrations or excitations of a second electron. Everything is for 528 to 548 eV. The edge is where the cross-section first reaches 0.25 Mb, the mean energy is weighted by it, and a peak is a maximum that stands out by 3% of the highest. An initial-state shift is the depth of r²SCAN's 1s level with no hole, less the mean in the perfect cell. For that, the levels of the half of the atoms that lie furthest from the defect are aligned with the perfect cell's. The O is the hydroxyl's, or at a vacancy the one within 4 Å whose level the vacancy changes most, up or down. It's compared with the O at the same site of the perfect film. A film's spectrum would be the mean over all its O. The initial-state shifts aren't corrected for the charged defect's periodic images or background. In, Ga and Zn count as bonded to O within 2.65, 2.35 and 2.5 Å, and to H within 2.45, 2.2 and 2.25, and H to O within 1.3.", "film's_making": "The film is modelled by 7 cubic, periodic and stoichiometric cells of 156 atoms, with no surface and no hydrogen of their own. A learned potential cooled each from a melt, at 10 K/ps from 1,900 to 700 K, at no pressure. 1 more of this film's cells was dropped for beginning to crystallise. r²SCAN relaxed the cells to zero pressure, though a cube keeps a shear stress of about 1 GPa, and aged them: it put a vacancy (neutral, and +2) or a proton at each O, or a hydride beside each metal atom, relaxed, undid that and relaxed again, and kept any form that was over 0.04 eV lower with no O–O or metal–metal bond. A wider search can still find lower ones. A sputtered or ALD film isn't made so, and its structure may differ.", "known_errors": "At three sites in r²SCAN with a whole hole, a 3×3×3 mesh in place of the four k-points changed the cross-section by 1% on average, and moved the edge and peaks by at most 0.1 eV, though a faint peak can come or go. No larger cell was tried, and no second code has repeated a spectrum.", "lab_check": "Six measured peaks of crystalline β-Ga₂O₃, In₂O₃ and Mg(OH)₂ were compared with our nearest ones. On the scale that we had fixed beforehand, from the highest peaks of ZnO and MgO, r²SCAN's with a whole hole were 1.0 eV off on average, or 30% of the peaks' spacing, which misses our bar of 15%. That matched different peaks of MgO, so after seeing the spectra we set the scale here on ZnO alone. On it the miss is 0.5 eV (15%) with a whole hole in either functional, which is no fresh test. Half a hole does as well on the oxides, but gives no separate first peak in the hydroxide. The heights weren't checked, and we found no measured spectrum of a film like these or of a defect.", "series": "O K edges: added H atoms in amorphous In–Zn oxide (In:Zn = 1:2)", "cell": {"name": "cell 1, site 131", "atoms_with_no_defect": "In24 Zn48 O84", "side_Å": 12.46, "film's_density_g/cm³": 6.17}, "charge": "+1", "hydrogen_is": "a hydroxyl", "atoms_within_4_Å_of_the_defect_or_described_below,_by_their_numbers_in_this_cell,_xyz_in_Å": "H 156: 0.00 0.00 0.00; O 109: 0.21 -0.24 -0.93; O 103: -0.21 0.05 1.85; Zn 62: 0.62 1.54 -1.83; In 3: -0.10 -2.09 1.41; O 94: -1.97 -1.70 0.33; O 150: 0.45 2.60 -0.15; In 8: -1.47 -1.29 -1.81; In 18: -0.68 2.12 1.55; In 12: 2.29 -1.03 -1.17; O 77: 1.33 -2.66 -0.06; O 131: -2.63 0.56 -1.47; Zn 69: -3.08 -0.07 0.51; O 106: 2.54 1.11 -1.54; Zn 29: 1.68 0.18 2.71; O 128: -2.72 1.80 1.02; Zn 44: 2.60 2.36 0.02; O 155: 2.56 1.71 1.91; O 145: 1.48 -1.79 2.84; Zn 67: -1.60 -0.29 3.40; O 105: -0.40 1.62 -3.39; O 91: -0.25 -2.87 -2.54; O 122: 3.75 -1.14 0.32", "O": "atom 109", "is": "a hydroxyl's O", "neighbours_(and_how_many_O_each_metal_has)": "Zn at 2.04 Å (4 O), In at 2.17 Å (6 O), In at 2.24 Å (5 O); H at 0.979 Å", "from_the_defect_Å": 0.98, "in_the_perfect_film": "Zn at 1.97 Å (4 O), In at 2.10 Å (6 O), In at 2.14 Å (5 O), In at 2.40 Å (6 O)", "moved_from_there_Å": 0.27, "initial-state_shift_in_r²SCAN_eV": 0.94, "of_which_the_change_from_the_perfect_film_eV": 1.34, "absorption_in_the_perfect_film": {"cross-section_in_Mb_at_every_0.5_eV_from_528_eV": {"r²SCAN, whole hole": "0.00 0.00 0.00 0.00 0.01 0.03 0.08 0.18 0.35 0.61 0.88 0.97 0.85 0.73 0.67 0.65 0.63 0.71 0.86 0.84 0.75 0.70 0.67 0.68 0.66 0.58 0.49 0.41 0.36 0.36 0.36 0.38 0.41 0.40 0.38 0.36 0.33 0.31 0.31 0.31 0.32", "r²SCAN, half a hole": "0.00 0.00 0.00 0.01 0.04 0.08 0.14 0.23 0.36 0.60 0.87 0.98 0.91 0.78 0.75 0.72 0.72 0.86 0.96 0.91 0.87 0.85 0.87 0.91 0.86 0.74 0.62 0.53 0.49 0.44 0.44 0.47 0.49 0.50 0.45 0.41 0.37 0.36 0.35 0.35 0.35", "LAK, whole hole": "0.00 0.00 0.00 0.00 0.01 0.03 0.09 0.18 0.35 0.60 0.86 0.95 0.85 0.73 0.66 0.63 0.60 0.68 0.82 0.80 0.72 0.67 0.64 0.64 0.63 0.57 0.48 0.41 0.36 0.36 0.36 0.38 0.40 0.39 0.37 0.35 0.32 0.30 0.30 0.31 0.31"}, "peaks_in_eV_(and_Mb)": {"r²SCAN, whole hole": "533.4 (0.97), 537.2 (0.87), 544.1 (0.41)", "r²SCAN, half a hole": "533.5 (0.98), 537.0 (0.96), 539.5 (0.91), 544.3 (0.50)", "LAK, whole hole": "533.4 (0.95), 537.2 (0.84), 544.0 (0.40)"}, "edge_eV": {"r²SCAN, whole hole": 531.75, "r²SCAN, half a hole": 531.61, "LAK, whole hole": 531.73}, "mean_energy_eV": {"r²SCAN, whole hole": 538.46, "r²SCAN, half a hole": 538.63, "LAK, whole hole": 538.45}}, "absorption_with_the_defect": {"cross-section_in_Mb_at_every_0.5_eV_from_528_eV": {"r²SCAN, whole hole": "0.00 0.00 0.00 0.00 0.00 0.00 0.00 0.00 0.01 0.03 0.08 0.16 0.29 0.46 0.68 0.91 1.12 1.13 0.99 0.93 0.99 1.19 1.20 1.10 1.04 0.94 0.79 0.66 0.60 0.55 0.47 0.39 0.37 0.36 0.32 0.30 0.30 0.30 0.32 0.32 0.29", "r²SCAN, half a hole": "0.00 0.00 0.00 0.00 0.00 0.00 0.00 0.01 0.03 0.06 0.10 0.17 0.26 0.39 0.57 0.71 0.78 0.77 0.75 0.72 0.81 1.08 1.25 1.31 1.37 1.38 1.22 1.05 0.98 0.86 0.71 0.61 0.56 0.47 0.39 0.37 0.37 0.40 0.40 0.37 0.33", "LAK, whole hole": "0.00 0.00 0.00 0.00 0.00 0.00 0.00 0.00 0.01 0.03 0.07 0.15 0.27 0.42 0.64 0.91 1.16 1.20 1.02 0.93 0.95 1.13 1.16 1.05 0.99 0.92 0.78 0.66 0.58 0.54 0.48 0.40 0.37 0.36 0.33 0.30 0.29 0.30 0.31 0.32 0.30"}, "peaks_in_eV_(and_Mb)": {"r²SCAN, whole hole": "536.2 (1.16), 538.7 (1.22)", "r²SCAN, half a hole": "536.1 (0.78), 540.3 (1.39), 546.7 (0.41)", "LAK, whole hole": "536.3 (1.22), 538.8 (1.18)"}, "edge_eV": {"r²SCAN, whole hole": 533.84, "r²SCAN, half a hole": 533.95, "LAK, whole hole": 533.94}, "mean_energy_eV": {"r²SCAN, whole hole": 539.52, "r²SCAN, half a hole": 540.22, "LAK, whole hole": 539.54}}, "change_from_the_perfect_film_eV": {"edge": {"r²SCAN, whole hole": 2.1, "r²SCAN, half a hole": 2.34, "LAK, whole hole": 2.2}, "mean energy": {"r²SCAN, whole hole": 1.06, "r²SCAN, half a hole": 1.59, "LAK, whole hole": 1.09}}, "run_times": ["r²SCAN ground state, with core levels and field gradients, in VASP, 2 runs (156 to 157 atoms): 585 to 709 s each on 16 vCPUs (AMD EPYC).", "r²SCAN single point with a core hole, and its absorption at that density, in VASP, 2 runs (156 to 157 atoms): 1,246 to 1,685 s each on 16 vCPUs (AMD EPYC, Intel Xeon).", "r²SCAN single point with half a core hole, and its absorption at that density, in VASP, 2 runs (156 to 157 atoms): 1,082 to 2,322 s each on 16 vCPUs (AMD EPYC, Intel Xeon).", "LAK single point with a core hole, and its absorption at that density, in VASP, 2 runs (156 to 157 atoms): 1,392 to 1,735 s each on 16 vCPUs (Intel Xeon).", "LAK ground state, with core levels and field gradients, in VASP, 2 runs (156 to 157 atoms): 831 to 856 s each on 16 vCPUs (AMD EPYC)."]}